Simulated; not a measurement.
{"formula": "MnZnGe", "space_group": "I4/mmm", "property": "relaxed structure and formation energy", "method": {"name": "r²SCAN", "program": "dft", "known_error": "On magnetic metals in our tests, it missed measured formation enthalpies by 0.08 eV per atom and volumes by 2% on average. Its competing phases and elements may have used any of our builds. Put on one zero, their energies agreed within 0.13 meV per atom in nine of ten, but about one magnetic run in fifty ended in another state."}, "notes": ["A learned potential took the relaxation's first steps, and DFT finished it. No distortion of lower symmetry was looked for, except any that an order of spins or orbitals brings, so the crystal may be unstable against one.", "The hull is built from a list of measured and predicted phases of these elements, in the same method. Most of those were relaxed by a learned potential and then loosely by DFT, which in a few left the potential's cell as it was.", "In our tests the cohesive energies of 22 transition metals missed by 0.4 eV per atom on average, and a compound carries its elements' errors in proportion.", "The states at the Fermi level are averaged over about 0.1 eV.", "The formation energy is relative to antiferromagnetic δ-Mn (lower in r²SCAN than its usual form), hcp Zn and diamond Ge.", "r²SCAN can give a metal moments that are too large, or that the real one lacks, and can choose the wrong order.", "r²SCAN's large moments on Mn made several metals' volumes over 5% too large in our tests."], "caution": "Some of these results are doubtful; see the notes after them.", "structure": {"cell": {"a": 3.9, "c": 12.176}, "sites": [["Mn", "4c", 0, 0.5, 0], ["Zn", "4e", 0, 0, 0.1545], ["Ge", "4e", 0, 0, 0.3598]], "relaxed_in": "r²SCAN", "before_relaxation": {"source": "a calculated one from the Alexandria database", "space_group": "I4/mmm", "cell": {"a": 3.837, "c": 12.169}, "sites": [["Mn", "4c", 0, 0.5, 0], ["Zn", "4e", 0, 0, 0.1521], ["Ge", "4e", 0, 0, 0.3614]]}}, "values": {"formation_energy_eV_per_atom": -0.084, "energy_above_hull_meV_per_atom": 30, "cohesive_energy_eV_per_atom": 2.94, "band_gap_eV": 0.0, "states_at_fermi_level_per_eV_per_atom": 0.23, "unenhanced_sommerfeld_coefficient_mJ_per_K2_per_mol_of_atoms": 0.54, "density_g_per_cm3": 6.92, "volume_Å3_per_atom": 15.44, "magnetic_order": "antiferromagnetic", "kind_of_order_is_decided_in_this_method": true, "net_moment_μB_per_formula_unit": 0.0, "dimensions_of_bonding": 3, "is_polar": false, "nearest_neighbours_Å": {"Zn–Ge": 2.5, "Mn–Ge": 2.59}, "neighbours": {"Mn": "4 Ge at 2.59 Å, 4 Zn at 2.71 Å and 4 Mn at 2.76 Å [cuboctahedron]", "Zn": "5 Ge (1 at 2.50 and 4 at 2.76 Å) and 4 Mn at 2.71 Å", "Ge": "5 Zn (1 at 2.50 and 4 at 2.76 Å) and 4 Mn at 2.59 Å"}, "shortest_distances_of_other_pairs_Å": {"Ge–Ge": 3.41, "Zn–Zn": 3.61}, "lowest_mixture_of_other_formulas": [{"formula": "MnZn3", "space_group": "Pm-3m", "share_of_atoms": 0.444, "formation_energy_eV_per_atom": -0.101, "structure_is_from": "the Materials Project"}, {"formula": "Mn5Ge3", "space_group": "P6_3/mcm", "share_of_atoms": 0.356, "formation_energy_eV_per_atom": -0.193, "structure_is_from": "the Materials Project"}, {"formula": "Ge", "share_of_atoms": 0.2}], "energy_above_that_mixture_meV_per_atom": 30}, "notes_on_the_results": {"notes": ["Another structure of this formula, one built by analogy with a form of MgMnGe, in space group P4/nmm, lies 9 meV per atom above the crystal.", "In its magnetic order, a distortion shifts atoms by up to 0.04 Å, which is averaged out in the structure that is given.", "It has no gap, as the valence and conduction bands overlap, by at least 0.40 eV."]}, "run_times": {"relaxation_and_ground_state": ["The learned potential PET-OMat, first guess at the structure, which DFT may not use (6 atoms): 8 s on 4 vCPUs (Intel Xeon).", "r²SCAN single point, 16 runs: from 5 s (6 atoms, 512 k-points, spin-polarised, light settings) to 24 s (6 atoms, 972 k-points, spin-polarised) on 4 vCPUs, summing to 3.2 min.", "r²SCAN single point, 14 runs (spin-polarised): from 7 s (12 atoms, 256 k-points, light settings) to 31 s (24 atoms, 288 k-points) on 16 vCPUs, summing to 3.1 min.", "r²SCAN relaxation (6 atoms, 400 k-points, spin-polarised, 6 steps): 9 s on 4 vCPUs (AMD EPYC).", "r²SCAN relaxation, 7 runs (spin-polarised): from 8 s (12 atoms, 486 k-points, 4 steps) to 47 s (24 atoms, 120 k-points, 6 steps) on 16 vCPUs, summing to 2.1 min.", "r²SCAN single point with band energies, 3 runs (24 atoms, 288 k-points, spin-polarised): from 46 s (bands at 34 k-points) to 78 s (bands at 172 k-points) on 16 vCPUs, summing to 3.1 min.", "Together these used 2.5 vCPU-hours."]}}